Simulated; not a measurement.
{"formula": "Ag2MnSnS4", "space_group": "Pmn2_1", "property": "dielectric response", "method": {"name": "r²SCAN finite displacements for the vibrations and the Born charges, by forces and Berry phases, and PBEsol+U (U = 3.9 eV on Mn) perturbation theory for the electronic permittivity, at 0 K, in its magnetic order and averaged over that order's domains", "program": "dft", "known_error": "In our tests on magnetic insulators, nearly all with a U, PBEsol's electronic permittivity on its own structures was typically 17% above the measured one (17 crystals, whose mean errors ran from 5 to 40%), and in CrN, where it stood in as it does here, both permittivities were about 35% above those of one measured film."}, "notes": ["The indices and the reflectance, at normal incidence, hold well below the gap and above the vibrations, and the polarisability is by Clausius and Mossotti's relation. A single permittivity is a mean over directions, and the single index and the reflectance follow from the mean electronic permittivity. The principal indices are listed lowest first, and the birefringence is their spread.", "Tensors have x along a and y in the plane of a and b, and a Born tensor is that of the atom at its site's listed position, with a row for each direction of the field. An element's sites are numbered in the structure's order.", "The listed frequencies are harmonic, at Γ and transverse, with each degenerate set given once. Stability away from Γ wasn't calculated.", "The static permittivity is for a cell that keeps its shape, so it leaves out any part from a piezoelectric strain.", "The values leave out spin–orbit coupling.", "The remaining notes are on the crystal's structure and ground state.", "r²SCAN can choose the wrong magnetic order, or give one to a crystal that really has none."], "caution": "Some of these results are doubtful; see the notes after them.", "structure": {"cell": {"a": 7.896, "b": 7.143, "c": 6.694}, "sites": [["Ag", "4b", 0.253, 0.1725, 0], ["Mn", "2a", 0, 0.6576, 0.0176], ["Sn", "2a", 0, 0.3362, 0.5139], ["S", "2a", 0, 0.3465, 0.1531], ["S", "2a", 0, 0.6459, 0.6568], ["S", "4b", 0.2495, 0.8321, 0.1222]], "relaxed_in": "r²SCAN", "starting_structure": "a calculated one from the Materials Project"}, "values": {"static_permittivity": 9.98, "electronic_permittivity": 7.49, "ionic_permittivity": 2.49, "refractive_index": 2.74, "principal_refractive_indices": [2.691, 2.73, 2.789], "birefringence": 0.098, "reflectance_below_the_gap": 0.216, "electronic_polarisability_Å3_per_formula_unit": 30.8, "static_permittivity_tensor": [[10.0, 0, 0], [0, 9.58, 0], [0, 0, 10.3]], "electronic_permittivity_tensor": [[7.24, 0, 0], [0, 7.46, 0], [0, 0, 7.78]], "born_charges_e": [{"site": "Ag", "mean": 1.04, "tensor": [[0.92, 0.02, -0.01], [0.02, 1.13, 0.04], [0.01, -0.04, 1.08]]}, {"site": "Mn", "mean": 1.99, "tensor": [[2.18, 0, 0], [0, 1.69, 0.11], [0, -0.26, 2.11]]}, {"site": "Sn", "mean": 3.1, "tensor": [[3.26, 0, 0], [0, 2.75, 0.08], [0, -0.01, 3.3]]}, {"site": "S1", "mean": -1.74, "tensor": [[-1.18, 0, 0], [0, -1.56, 0.27], [0, 0.51, -2.49]]}, {"site": "S2", "mean": -1.81, "tensor": [[-1.14, 0, 0], [0, -2.06, -0.56], [0, -0.41, -2.23]]}, {"site": "S3", "mean": -1.82, "tensor": [[-2.48, 0.13, 0.06], [0.17, -1.54, -0.23], [0.19, -0.17, -1.43]]}], "infrared_active_frequencies_cm-1": [36, 44, 49, 49, 50, 57, 63, 75, 81, 82, 98, 120, 132, 142, 147, 149, 180, 213, 220, 228, 243, 246, 253, 263, 271, 275, 282, 287, 321, 323, 329, 333, 340, 343, 343], "permittivity_that_each_adds": [0.0, 0.0, 0.0, 0.0, 0.0, 0.01, 0.0, 0.0, 0.0, 0.0, 0.18, 0.0, 0.0, 0.0, 0.02, 0.01, 0.42, 0.4, 0.0, 0.08, 0.0, 0.0, 0.1, 0.22, 0.17, 0.07, 0.04, 0.1, 0.0, 0.27, 0.01, 0.03, 0.03, 0.12, 0.2], "other_optical_frequencies_cm-1": [29, 42, 48, 61, 138, 177, 219, 238, 267, 328], "highest_polar_longitudinal_frequency_cm-1": 360}, "ground_state": {"method": "r²SCAN", "program": "dft", "energy_above_hull_meV_per_atom": 5, "magnetic_order": "antiferromagnetic"}, "notes_on_the_results": {"notes": ["Perturbation theory here doesn't take r²SCAN with spin, so the electronic permittivity is PBEsol+U's, on the same structure. HSE06 gave no electronic permittivity. One of its runs stopped before its end. So PBEsol stood in for HSE06, with a U of 3.9 eV on Mn. In our tests PBEsol+U's value was 8 to 34% above HSE06's in seven magnets, and 81% in one with a narrow gap, so it doesn't compare well with another crystal's in HSE06.", "Of the 2.49 that the ions add to the mean permittivity, 0.42 comes from the vibration at 180 cm⁻¹ (kinetic energy 84% S and 12% Ag), 0.40 from that at 213 cm⁻¹ (84% S) and 0.27 from that at 323 cm⁻¹ (80% S and 20% Sn). The lowest vibration that adds 0.1 or more is at 98 cm⁻¹ (59% Ag, 22% Sn and 13% S), and adds 0.18. The polar vibrations' mean frequency, weighted by what each adds and taken over inverse squares, is 204 cm⁻¹. That leaves out those under 98 cm⁻¹, which together add only 0.02.", "The lowest optical vibration's kinetic energy is 87% Ag and 13% S, and the highest one's 82% S and 16% Sn.", "With so narrow a gap the electronic permittivity can be far off.", "For comparison, the crystal was relaxed again and calculated wholly in PBEsol, with a U of 3.9 eV on Mn. Its volume there is 2.2% smaller. Its gap on the k-mesh is then 0.52 eV. That gives a mean electronic permittivity of 7.86 and a static one of 10.2, with the lowest vibration at 29 cm⁻¹. That relaxation, and any run in PBEsol with phonons or Berry phases, count in this record's times, but not in its values.", "The remaining notes are on the crystal's structure and ground state.", "The crystal lies 5 meV per atom above another structure of this formula, one built by analogy with a form of Ag₂ZnSnS₄, in space group I-4.", "Without a U, the gap in r²SCAN of a compound with moments on an open d shell can be several times too narrow."]}, "run_times": {"this_property": ["r²SCAN finite-difference Γ-point phonons with their ground state (32 atoms, 32 k-points, spin-polarised): 32 min on 16 vCPUs (Intel Xeon).", "r²SCAN single point with Berry-phase polarisation, 49 runs (32 atoms, 96 k-points, spin-polarised): 83 s to 7.0 min each on 16 vCPUs, summing to 3.3 h.", "HSE06 single point (32 atoms, 16 k-points, spin-polarised): 4.8 min on 16 vCPUs (Intel Xeon).", "HSE06 DFPT permittivity and Born charges with their ground state, unfinished (32 atoms, 16 k-points, spin-polarised): 10 h on 32 vCPUs (Intel Xeon).", "PBEsol+U single point (32 atoms, 16 k-points, spin-polarised): 81 s on 4 vCPUs (Intel Xeon).", "PBEsol+U single point, 3 runs (32 atoms, spin-polarised): from 31 s (54 k-points) to 57 s (64 k-points) on 16 vCPUs, summing to 2.2 min.", "PBEsol+U single point with band energies, 6 runs (32 atoms, 54 k-points, spin-polarised): from 41 s (bands at 10 k-points) to 6.5 min (bands at 88 k-points) on 16 vCPUs (Intel Xeon), summing to 15 min.", "PBEsol+U DFPT permittivity and Born charges with their ground state (32 atoms, 54 k-points, further k-points of its own for the field's response, spin-polarised): 18 min on 16 vCPUs (Intel Xeon).", "PBEsol+U relaxation (32 atoms, 32 k-points, spin-polarised, 6 steps): 27 s on 16 vCPUs (AMD EPYC).", "PBEsol+U DFPT Γ-point phonons, permittivity and Born charges with their ground state (32 atoms, 54 k-points, further k-points of its own for the field's response, spin-polarised): 47 min on 16 vCPUs (Intel Xeon).", "Together these used 405 vCPU-hours."]}}